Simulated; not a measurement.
{"formula": "Li3Ti2V2O8", "space_group": "C2/m", "property": "magnetic ordering temperature, exchange couplings and magnons", "method": {"name": "r²SCAN linear response, with a classical Monte Carlo", "program": "The DFT code and UppASD 6.0.2"}, "notes": ["These values belong to the calculated collinear order, which may well not be the real one, and another order would have others.", "The spins are turned slightly, with all the electrons free to relax, and the energy is mapped on E = −Σ J e·e over pairs of unit vectors, so a positive J favours parallel spins.", "The response leaves out the U with which the crystal was relaxed.", "The model leaves out anisotropy, which can hold a collinear order against a small gain.", "The Curie–Weiss temperature is much rougher than an ordering temperature, and can have the wrong sign where couplings compete.", "A coupling's neighbours are the number of such pairs that an atom of its first site has, on average.", "An element's sites are numbered as they come in the structure.", "The remaining notes are on the crystal's structure and ground state.", "In our tests on oxides, the gap in r²SCAN with a U missed measured ones by 0.5 eV on average, and was about as often too wide as too narrow.", "r²SCAN+U can choose the wrong magnetic order, or give one to a crystal that really has none."], "caution": "Some of these results are doubtful; see the notes after them.", "structure": {"cell": {"a": 10.205, "b": 5.916, "c": 5.952, "beta": 125.9}, "sites": [["Li", "2a", 0, 0, 0], ["Li", "4f", 0.25, 0.25, 0.5], ["Ti", "4e", 0.25, 0.25, 0], ["V", "2b", 0, 0.5, 0], ["V", "2d", 0, 0.5, 0.5], ["O", "4i", 0.2495, 0, 0.2283], ["O", "4i", 0.2533, 0, 0.7797], ["O", "8j", 0.0116, 0.2676, 0.7747]], "relaxed_in": "r²SCAN+U (U = 1.4 eV on Ti and 1 eV on V)", "starting_structure": "a calculated one from the Materials Project"}, "values": {"neel_temperature_K": null, "mean_field_temperature_K": null, "curie_weiss_temperature_K": -186, "model_keeps_the_order": false, "magnon_bandwidth_meV": null, "mean_spins_with_what_they_induce_μB": {"V1": 1.84, "V2": 2.74}, "chief_couplings": [{"pair": "V1–V2", "distance_Å": 2.98, "neighbours": 2, "spins": "opposed", "J_meV": -3.3}, {"pair": "V1–V2", "distance_Å": 5.08, "neighbours": 4, "spins": "parallel", "J_meV": -0.9}, {"pair": "V2–V2", "distance_Å": 5.88, "neighbours": 4, "spins": "opposed", "J_meV": -7.2}, {"pair": "V2–V2", "distance_Å": 5.92, "neighbours": 2, "spins": "parallel", "J_meV": -3.5}, {"pair": "V2–V2", "distance_Å": 5.95, "neighbours": 2, "spins": "parallel", "J_meV": -9.7}, {"pair": "V1–V1", "distance_Å": 5.9, "neighbours": 4, "spins": "opposed", "J_meV": -2.7}, {"pair": "V1–V1", "distance_Å": 5.95, "neighbours": 2, "spins": "parallel", "J_meV": 1.1}]}, "ground_state": {"method": "r²SCAN+U", "program": "dft", "energy_above_hull_meV_per_atom": 62, "magnetic_order": "antiferromagnetic"}, "notes_on_the_results": {"notes": ["In this calculation it has a gap of only 0.06 eV. That is judged on a k-mesh, between whose points so narrow a gap may close.", "All of one atom's couplings add up to: V1 +18.3, V2 +12.8 meV. In such a sum each counts as positive where it favours this order. The model fades them out between 7 and 14 Å, and each sum is of the faded ones, though the chief couplings are given whole. Couplings that aren't listed change these sums markedly. In the model, parallel spins lie 28 meV per spin above this order, with the structure held.", "Cooled in UppASD, the model ends in a spiral or canted state, 5.5 meV per spin below this order. That gain is 41.6% of the cooled state's energy. In that state the V1–V2 pairs at 2.98 Å that are opposed in this order have a mean cosine of −0.16, and the V2–V2 pairs at 5.95 Å that are parallel in this order have a mean cosine of −0.95.", "In a classical Monte Carlo (UppASD) the cooled state orders at 75 K, against 151 K in mean field. Since that state isn't the collinear order that was calculated, neither of its temperatures is given as a value. Couplings from small turns may not hold so far from the calculated order, so they suggest only that turning some spins would lower it.", "The response is on a k-mesh of 350 points, with a smearing of 0.1 eV. The DFT code warned that this smearing is too wide for a gap on that mesh, so the couplings may be far from those at 0 K.", "With the same couplings, quantum spins that all had one S would have mean-field and Curie–Weiss temperatures (S + 1)/S times as large as these classical ones. But the model's moments differ in size, and if the real spins do too, no such factor holds."]}, "run_times": {"this_property": ["r²SCAN single point (30 atoms, 60 k-points, spin-polarised, light settings): 23 s on 16 vCPUs (Intel Xeon).", "r²SCAN single point with exchange couplings (30 atoms, 350 k-points, spin-polarised): 10 min on 16 vCPUs (Intel Xeon).", "UppASD, classical Heisenberg Monte Carlo temperature scan with the model's ground state (4 spins and 308 couplings per cell, supercells of some thousands of spins): 2.4 min on 2 vCPUs (AMD EPYC).", "Together these used 3.0 vCPU-hours."]}}